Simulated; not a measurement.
{"formula": "Ba2BiMnS5", "space_group": "Cmc2_1", "property": "a calculation that gave no result", "of": {"calculation": "a switching path"}, "method": {"name": "a switching path, for the crystal as relaxed in r²SCAN+rVV10", "program": "The DFT code for the ground state"}, "notes": ["The remaining notes are on the crystal's structure and ground state.", "Without spin–orbit coupling, the gap in r²SCAN+rVV10 of a compound of Pb, Bi or Po can be far wider than the real one, as it is in PbTe and Bi₂Te₃.", "r²SCAN+rVV10 can choose the wrong magnetic order, or give one to a crystal that really has none."], "caution": "The crystal's structure or ground state is in some doubt; see the notes after the results.", "structure": {"cell": {"a": 4.206, "b": 17.775, "c": 12.738}, "sites": [["Ba", "4a", 0, 0.1173, 0], ["Ba", "4a", 0, 0.1327, 0.3562], ["Bi", "4a", 0, 0.1993, 0.6603], ["Mn", "4a", 0, 0.4523, 0.2642], ["S", "4a", 0, 0.0198, 0.6947], ["S", "4a", 0, 0.2971, 0.0168], ["S", "4a", 0, 0.3232, 0.3167], ["S", "4a", 0, 0.3437, 0.6764], ["S", "4a", 0, 0.4932, 0.9206]], "relaxed_in": "r²SCAN+rVV10", "starting_structure": "a calculated one from the Alexandria database"}, "ground_state": {"method": "r²SCAN+rVV10", "program": "dft", "energy_above_hull_meV_per_atom": 43, "magnetic_order": "antiferromagnetic"}, "notes_on_the_results": {"notes": ["The polarisation would be the change from a reference, a non-polar structure halfway to the reversed crystal, and each near one that DFT was given couldn't be relaxed, or changed too far as it relaxed. The search went on to far references, which take a large shear, or a shift of over 1.2 Å for some atom or 0.56 Å as a root mean square. A far one, in space group Pmma, lies 123 meV per atom above the crystal. It gives no polarisation, since it came out with no gap, or one under 0.15 eV, which in a magnet may be a failing of the calculation. A far one, in space group Pmma, lies 184 meV per atom above the crystal. It gives no polarisation, since it came out with no gap, or one under 0.15 eV, which in a magnet may be a failing of the calculation. Of five far references that were found, DFT was given only the two that a learned potential, PET-OMat, chose after relaxing each itself. No value here is the potential's.", "The remaining notes are on the crystal's structure and ground state.", "Against the structure on which the magnetic orders were first compared, the lowest one's relaxation shifts atoms by up to 0.09 Å.", "The ground state's band edges weren't searched for again with spin–orbit coupling, so its gap with that may be too wide."]}, "run_times": {"this_calculation": ["r²SCAN+rVV10 relaxation, 7 runs (36 atoms, spin-polarised): from 32 s (24 k-points, 2 steps) to 1.8 min (24 k-points, 13 steps) on 16 vCPUs (AMD EPYC), summing to 9.0 min.", "r²SCAN+rVV10 single point, 2 runs (36 atoms, spin-polarised): 35 s (40 k-points) and 36 s (120 k-points) on 16 vCPUs (AMD EPYC).", "The learned potential PET-OMat, screening of polarisation-switching paths (36 atoms, 5 paths): 43 s on 4 vCPUs (AMD EPYC).", "Together these used 2.8 vCPU-hours."]}}